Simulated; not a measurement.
{"formula": "LiGaTe2", "space_group": "I-42d", "property": "relaxed structure and ground state", "method": {"name": "vdW-DF3-opt2", "program": "VASP 6.6.1", "in_general": "The crystal is relaxed with density functional theory in VASP, a plane-wave PAW code, using vdW-DF3-opt2, a nonlocal van der Waals functional, with spin. DFT starts from a learned potential's guess (PET-MAD or PET-OMat) where that lies near the starting structure, and from the starting structure too where the guess goes far. A few collinear magnetic orders are tried wherever a moment survives, and the relaxation keeps the starting symmetry unless such an order lowers it. All this is at 0 K, for perfectly ordered crystals, without zero-point energy, spin–orbit coupling or a Hubbard U. VASP gives the energies, forces and stresses, and our own optimiser moves the atoms and the cell, with the stress corrected for the finite cutoff.", "caveats": ["Spin–orbit coupling, which is left out, may narrow this gap. In our tests on 257 tellurides, pooled over methods from PBE and r²SCAN to hybrids and G₀W₀, it took 0.2 eV off the gap in the median, and up to 0.6."]}, "values": {"volume_Å3_per_atom": 29.79, "density_g_per_cm3": 4.62, "formation_energy_eV_per_atom": -0.595, "band_gap_eV": 1.59, "least_direct_gap_eV": 1.59, "magnetic_order": "none"}, "structure": {"cell": {"a": 6.335, "c": 11.879}, "sites": [["Li", "4a", 0, 0, 0], ["Ga", "4b", 0, 0, 0.5], ["Te", "8d", 0.2606, 0.25, 0.125]], "relaxed_in": "vdW-DF3-opt2", "starting_structure": "a calculated one from the Materials Project", "before_relaxation": {"space_group": "I-42d", "cell": {"a": 6.357, "c": 11.859}, "sites": [["Li", "4a", 0, 0, 0], ["Ga", "4b", 0, 0, 0.5], ["Te", "8d", 0.2661, 0.25, 0.125]]}}, "notes_on_the_results": {"notes": ["Relaxed LiGaTe₂: space group I-42d, 8 atoms in the primitive cell, 29.79 Å³ per atom, 4.62 g/cm³", "Neighbours: Li has 4 Te at 2.73 Å [LiTe₄ tetrahedron, angles 107 to 114°]. Ga has 4 Te at 2.65 Å [GaTe₄ tetrahedron]. Te has 2 Ga at 2.65 Å and 2 Li at 2.73 Å.", "Formation energy: −0.595 eV per atom, from bcc Li (space group Im-3m), α-Ga (space group Cmce) and trigonal Te (space group P3_121).", "Magnetism: no moments survive from a start with parallel spins.", "Band gap (vdW-DF3-opt2): 1.59 eV, direct, at Γ. Spin–orbit coupling, which is left out, may narrow this gap. In our tests on 257 tellurides, pooled over methods from PBE and r²SCAN to hybrids and G₀W₀, it took 0.2 eV off the gap in the median, and up to 0.6."]}, "run_times": {"this_calculation": ["VASP, vdW-DF3-opt2 single point, 2 runs (8 atoms): 25 s (3×3×3 k-mesh, spin-polarised, light settings) and 55 s (5×5×5 k-mesh) on 16 vCPUs.", "The learned potential PET-OMat, finite-difference Hessian to precondition DFT's relaxation (8 atoms): 9 s on 4 vCPUs (AMD EPYC).", "VASP, vdW-DF3-opt2 relaxation (8 atoms, 3×3×3 k-mesh, 3 steps): 2.1 min on 16 vCPUs (AMD EPYC).", "VASP, vdW-DF3-opt2 single point with band energies (8 atoms, 36 k-points, bands at 73 k-points): 60 s on 16 vCPUs (Intel Xeon).", "Together these used 72 vCPU-minutes."]}}